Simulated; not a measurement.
{"formula": "Cu2Ag3Au2", "space_group": "Cmmm", "property": "Mössbauer parameters", "of": {"nucleus": "197Au"}, "method": {"name": "r²SCAN", "program": "dft", "known_error": "Those of linear gold(I) were 11 to 38% too small, and those of square-planar gold(III) up to 1.9 mm/s off, most of all where the measured one is near zero."}, "notes": ["Spin–orbit coupling is left out, which can move the gradients at and beside Au. In our tests it moved some heavy elements' by next to nothing, and Bi's in Bi₂Se₃ by over half."], "values": {"sites": {"Au": {"isomer_shift_mm_per_s": null, "quadrupole_splitting_mm_per_s": -1.45, "Vzz_1e21_V_per_m2": -13.6, "asymmetry": 0.18, "Vzz_axis": "along c (towards a neighbouring Au)"}}}, "structure": {"cell": {"a": 4.133, "b": 18.933, "c": 2.821}, "sites": [["Cu", "4i", 0, 0.2153, 0], ["Ag", "2c", 0.5, 0, 0.5], ["Ag", "4i", 0, 0.0758, 0], ["Au", "4j", 0, 0.3397, 0.5]], "relaxed_in": "r²SCAN", "starting_structure": "a calculated one from the Alexandria database"}, "ground_state": {"method": "r²SCAN", "program": "dft", "energy_above_hull_meV_per_atom": 39, "magnetic_order": "none"}, "notes_on_the_results": {"notes": ["The parameters are for atoms at rest. Velocities are for the γ ray of 77.3 keV. The splitting has the sign of eQVzz, for the ground level's tabulated quadrupole moment Q of +547 mb (Stone, IAEA, INDC(NDS)-0833, 2021).", "At Au the isomer shift comes out as +1.46 mm/s.", "By Löwdin's projections in the DFT code, Au's d orbitals hold 9.77 electrons, and dxy + dx²−y² − (dxz + dyz)/2 − dz² is +0.03, with z along the axis of Vzz. These counts move charge from anions to cations, so they compare only between sites with like neighbours, and to about 0.03 electron. A positive imbalance makes Vzz more positive, but uneven p orbitals, which aren't counted, often outweigh it.", "The isomer shift is against a source in Pt, from the density at the nucleus by a straight line that is fitted to the measured shifts of 12 sites. It misses those by nearly a fifth of their range, so the shift isn't given as a value."]}, "run_times": {"this_property": ["r²SCAN single point with electric field gradients (7 atoms, 3,600 k-points): 92 s on 4 vCPUs (Intel Xeon).", "r²SCAN single point with electric field gradients on a coarser k-mesh as a check (7 atoms, 1,664 k-points): 35 s on 4 vCPUs (Intel Xeon).", "r²SCAN single point (7 atoms, 832 k-points): 42 s on 4 vCPUs (AMD EPYC).", "Together these used 11 vCPU-minutes."]}}